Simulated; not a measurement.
{"property": "hyperfine couplings of a paramagnetic defect, as ESR and ENDOR would see them", "host": "silicon", "formula": "Si", "defect": "Au on a site of Si next to Sb on a site of Si", "symbol": "Au_Si–Sb_Si", "charge": 1, "spin_S": "1/2", "method": "Every coupling is calculated by DFT, and not measured, in the plane-wave PAW program VASP 6.6.1 (a patched build), with the tensors as in Szász, Hornos, Marsman and Gali (Phys. Rev. B 88, 075202). Each is under its method's name: the screened hybrid HSE06; DD-PBE0, an unscreened hybrid with a share of 1/ε∞ = 0.089 of exact exchange (with ε∞ from HSE06 in our DFT code); the meta-GGA r²SCAN; or the GGA PBEsol. With less exact exchange a trapped carrier tends to spread further. The cell has 216 sites, on r²SCAN's lattice from our DFT code, with the Γ point alone, a cutoff of 400 eV and the PAW files Au, Sb_d_GW and Si_GW. The starting structure and the spin came from an earlier search over sites, shapes and spins, in r²SCAN and HSE06 in our DFT code. HSE06 relaxed it at that spin, aiming at forces under 0.05 eV/Å. Each method was then made self-consistent at that one structure and spin, from HSE06's orbitals. To show the one k-point's error, which is probably smaller in the hybrids, PBEsol was also run on a 2×2×2 Monkhorst–Pack mesh. The contact term includes VASP's perturbative term for the core's polarisation at Au, which VASP finds with a GGA's potential in every method. It leaves out the frozen core's polarisation at Sb and Si. No quadrupole coupling is given for Au, as the field gradient there depends too much on the PAW file or on spin–orbit coupling. The calculation is scalar-relativistic, with no spin–orbit coupling, and so has no g shift and no orbital term. It has no vibrations either. Nuclear spins, moments and abundances are from EasySpin's table, after Stone (IAEA INDC(NDS)-0658 and 0650).", "lab_check": "For transition-metal guests' own nuclei, the method missed its check against 28 measured couplings: HSE06's median error in a coupling's size was 39%, with 8 within 30%. DD-PBE0's was 39%, r²SCAN's 51% and PBEsol's 48%. Even the 16 d³ and d⁵ ions of V to Fe, which have little orbital moment, were all too small in size in HSE06, by 30 to 57%. The 5 d⁷ and d⁸ ions of Co, Ni and Cu, whose orbital term is left out, were all too large, by 15 to 216%. For nuclei other than transition-metal guests' own, the method passed its check against 73 measured couplings of 45 centres: HSE06's median error in a coupling's size was 7%, with 65 within 30%. DD-PBE0's was 7%, r²SCAN's 10% and PBEsol's 19%. HSE06's median error in 16 measured quadrupole couplings' sizes was 8%, and 58 of 71 centres had the point group of their source's model. Signs weren't checked, and many of the measured values were read from abstracts or from others' tables. Another 8 measured centres have no finished calculation.", "known_error": "In tests in HSE06 on a few centres, the largest coupling of the atom with the most spin changed by up to 7% in a cell twice as large (5 centres, in SiC, AlN, Si₃N₄ and HfO₂), by up to 3% with a higher cutoff and finer grids (9 centres), and by under 1% when relaxed further (10). In the first two of those tests, weaker couplings changed by up to 11% and 6%. All of those were at the Γ point. For five more centres in smaller cells of InGaZnO₄, In₂O₃ and ZnO, three of them at a mean-value point, the higher cutoff and finer grids changed none by over 4%. In narrower gaps the spin reaches further, and the errors are larger: for Se⁺ in Si, in PBEsol, 512 sites on a mesh changed the nearest Si's coupling by about 20%, and a weaker one by over a factor of two. Each PAW file was tested on a few small radicals or free ions, against all-electron X2C in PySCF in the same functional, with the coupling's operator by our own code. Each isotope below has VASP's error in a for the worst test with s-like spin, and for the worst with pure p or d spin, whose a comes from polarisation alone, where there was such a test. Those errors are percentages of the all-electron HSE06 value, and a positive one lies on the side away from zero. With p or d spin, much of r²SCAN's and PBEsol's difference from HSE06 in a is this error in the core's treatment, so b and the atoms' spins compare the functionals more fairly. The field gradients weren't tested in that way. Quadrupole couplings of B, Zn, Ga, Ge and In may be somewhat off. Searching 61 defects again, with three times the random moves, found a lower state at 7 of their 183 stable charges (4%).", "definitions": "Couplings are for H = S·A·I, with the state's whole spin S, and include the sign of the isotope's magnetic moment. The isotropic part a is the contact term. The axial part b is half of the dipolar principal value of largest size, so an axial tensor has a + 2b along its axis and a − b across it. At g = 2, 28.0 MHz splits a line by 1 mT. Vzz is the electric field gradient's principal value of largest size, and η is |Vxx − Vyy|/|Vzz|. In the methods other than HSE06, b and Vzz are from the principal values whose axes lie nearest to HSE06's. An atom's spin is the net spin, in electrons, of all the space that is nearer to it than to any other atom, so a vacancy's is shared among its neighbours. The parts by angular momentum are those within its PAW sphere, which misses much of a diffuse orbital and can take in some of a neighbour's. Places are in Å from the defect's middle. They and the axes are in the Cartesian frame of the primitive cell below. A small v is a vacancy.", "notes": ["Another state, with S = 3/2, was relaxed too, and in HSE06 lies 0.09 eV above this one, which is too close to tell which is the ground state.", "In PBEsol on the mesh a level is partly filled, or a filled one lies above an empty one, so there the state isn't a gapped ground state at this spin."], "structure_in_HSE06": {"in_words": "One Sb lies on a 4-fold site of Si, with 3 Si at 2.53 to 2.54 Å and 1 Au at 2.61 Å. One Au lies on a 4-fold site of Si, with 3 Si at 2.41 to 2.42 Å and 1 Sb at 2.61 Å. Those two atoms are 2.61 Å apart.", "atoms_as_element_x_y_z_spin": ["Sb -0.75 0.75 -0.76 0.01", "Au 0.75 -0.75 0.76 0.17", "Si 2.22 0.64 2.06 0.06", "Si 2.22 -2.06 -0.64 0.06", "Si -0.69 -2.13 2.13 0.26", "Si -2.18 -0.74 -2.21 0.00", "Si -2.18 2.21 0.74 0.00", "Si 0.77 2.19 -2.19 0.03"]}, "spin_on_all_atoms_by_element": {"HSE06": {"Au": 0.17, "Sb": 0.01, "Si": 0.81}, "DD-PBE0": {"Au": 0.16, "Sb": 0.01, "Si": 0.83}, "r²SCAN": {"Au": 0.16, "Sb": 0.01, "Si": 0.83}, "PBEsol": {"Au": 0.14, "Sb": 0.02, "Si": 0.84}, "PBEsol on the mesh": {"Au": 0.15, "Sb": 0.02, "Si": 0.83}}, "isotopes": {"¹⁹⁷Au": {"I": "3/2", "γ/2π_MHz/T": 0.741, "Q_barn": 0.547, "natural_abundance_percent": 100.0, "tests_on_radicals": {"with pure d spin": {"all_electron_a_in_HSE06_MHz": -179, "VASP's_error_percent": {"HSE06": -9, "PBEsol": 14}}, "with s-like spin": {"all_electron_a_in_HSE06_MHz": 2786, "VASP's_error_percent": {"HSE06": 5, "r²SCAN": 8, "PBEsol": 12}}, "VASP's_error_in_b_in_HSE06_percent": 25}}, "¹²¹Sb": {"I": "5/2", "γ/2π_MHz/T": 10.255, "Q_barn": -0.543, "natural_abundance_percent": 57.21, "tests_on_radicals": {"with s-like spin": {"all_electron_a_in_HSE06_MHz": 2781, "VASP's_error_percent": {"HSE06": 3, "r²SCAN": -2, "PBEsol": 7}}, "with pure p spin": {"all_electron_a_in_HSE06_MHz": -213, "VASP's_error_percent": {"HSE06": 0, "r²SCAN": 128, "PBEsol": -37}}, "VASP's_error_in_b_in_HSE06_percent": 0}}, "²⁹Si": {"I": "1/2", "γ/2π_MHz/T": -8.465, "natural_abundance_percent": 4.6832, "tests_on_radicals": {"with s-like spin": {"all_electron_a_in_HSE06_MHz": -416, "VASP's_error_percent": {"HSE06": 1, "r²SCAN": -5, "PBEsol": 2}}, "with pure p spin": {"all_electron_a_in_HSE06_MHz": -145, "VASP's_error_percent": {"HSE06": 3, "r²SCAN": -15, "PBEsol": 8}}, "VASP's_error_in_b_in_HSE06_percent": -1}}}, "about_the_shells": "No symmetry was imposed on the runs. The approximate point group has those of the crystal's operations that keep the nearby atoms within 0.07 Å (0.2 Å in a flexible network, if its bonds match), and the main spins and their couplings within 15%, in HSE06 or on a mesh if one was run. Spins and tensors are averaged over it, since the supercell and its k-point often have less symmetry than the defect. Where they split like nuclei by more than that, the group found is too low. A shell is the nuclei of one element that lie about as far from the defect's middle and whose principal values match within about 5% of the largest, by symmetry or by chance. Its values are their mean, and its place, neighbours and axis are those of one of them. Only the defect's own atoms, those with the most spin and the most strongly coupled are given, and none that lies nearly as close to the defect's image in the next cell. The values are for one frozen structure, whose spin can be gathered on fewer atoms than ESR finds. A real centre that hops or tunnels between like distortions shows their average, and one on another of the host's sites may differ.", "approximate_point_group": "Cs", "shells": [{"nucleus": "¹⁹⁷Au", "count": 1, "role": "the defect's own", "place_Å": "0.75 -0.75 0.76", "from_the_nearest_atom_with_the_most_spin_Å": 2.42, "neighbours": "3 Si at 2.41 to 2.42 Å and 1 Sb at 2.61 Å", "spin_on_each_atom": {"HSE06": 0.172, "DD-PBE0": 0.158, "r²SCAN": 0.161, "PBEsol": 0.139, "PBEsol on the mesh": 0.149}, "spin_in_its_sphere_in_HSE06": {"s": -0.002, "p": 0.087, "d": 0.028}, "isotropic_a_MHz": {"HSE06": -34.7, "DD-PBE0": -24.3, "r²SCAN": -38.6, "PBEsol": -10.3, "PBEsol on the mesh": -11.2}, "core's_part_of_a_in_HSE06_MHz": -2.4, "axial_b_MHz": {"HSE06": 19.7, "DD-PBE0": 17.5, "r²SCAN": 17.8, "PBEsol": 15.0, "PBEsol on the mesh": 13.2}, "principal_values_in_HSE06_MHz": [-55.6, -53.2, 4.66], "axis_of_b_in_HSE06": "0.69 0.51 -0.51"}, {"nucleus": "¹²¹Sb", "count": 1, "role": "the defect's own", "place_Å": "-0.75 0.75 -0.76", "from_the_nearest_atom_with_the_most_spin_Å": 4.08, "neighbours": "3 Si at 2.53 to 2.54 Å and 1 Au at 2.61 Å", "spin_on_each_atom": {"HSE06": 0.014, "DD-PBE0": 0.015, "r²SCAN": 0.011, "PBEsol": 0.016, "PBEsol on the mesh": 0.022}, "spin_in_its_sphere_in_HSE06": {"s": -0.001, "p": 0.002, "d": 0.004, "f": 0.001}, "isotropic_a_MHz": {"HSE06": -41.9, "DD-PBE0": -28.5, "r²SCAN": -34.4, "PBEsol": -15.9, "PBEsol on the mesh": -8.23}, "axial_b_MHz": {"HSE06": 8.33, "DD-PBE0": 9.18, "r²SCAN": 7.49, "PBEsol": 9.34, "PBEsol on the mesh": 11.9}, "principal_values_in_HSE06_MHz": [-51.7, -48.8, -25.3], "axis_of_b_in_HSE06": "0.00 0.71 -0.71", "quadrupole_coupling_eQVzz/h_MHz": {"HSE06": 267, "DD-PBE0": 263, "r²SCAN": 267, "PBEsol": 253, "PBEsol on the mesh": 214}, "η_in_HSE06": 0.04}, {"nucleus": "²⁹Si", "count": 1, "role": "the one with the most spin in HSE06", "place_Å": "-0.69 -2.13 2.13", "neighbours": "3 Si at 2.32 to 2.35 Å and 1 Au at 2.42 Å", "spin_on_each_atom": {"HSE06": 0.263, "DD-PBE0": 0.231, "r²SCAN": 0.242, "PBEsol": 0.193, "PBEsol on the mesh": 0.181}, "spin_in_its_sphere_in_HSE06": {"s": 0.011, "p": 0.105, "d": 0.001}, "isotropic_a_MHz": {"HSE06": -86.3, "DD-PBE0": -70.2, "r²SCAN": -88.5, "PBEsol": -59.3, "PBEsol on the mesh": -60.7}, "axial_b_MHz": {"HSE06": -34.0, "DD-PBE0": -29.9, "r²SCAN": -31.1, "PBEsol": -24.8, "PBEsol on the mesh": -22.8}, "principal_values_in_HSE06_MHz": [-154, -52.5, -52.2], "axis_of_b_in_HSE06": "0.60 0.56 -0.56"}, {"nucleus": "²⁹Si", "count": 2, "place_Å": "-3.39 -4.76 2.04", "from_the_nearest_atom_with_the_most_spin_Å": 3.77, "neighbours": "4 Si at 2.35 to 2.36 Å", "spin_on_each_atom": {"HSE06": 0.032, "DD-PBE0": 0.032, "r²SCAN": 0.032, "PBEsol": 0.03, "PBEsol on the mesh": 0.028}, "spin_in_its_sphere_in_HSE06": {"s": 0.002, "p": 0.013, "d": 0.001}, "isotropic_a_MHz": {"HSE06": -17.9, "DD-PBE0": -16.5, "r²SCAN": -21.3, "PBEsol": -16.8, "PBEsol on the mesh": -18.9}, "axial_b_MHz": {"HSE06": -4.63, "DD-PBE0": -4.47, "r²SCAN": -4.55, "PBEsol": -4.16, "PBEsol on the mesh": -3.55}, "principal_values_in_HSE06_MHz": [-27.2, -13.6, -13.0], "axis_of_b_in_HSE06": "0.61 0.59 -0.53"}, {"nucleus": "²⁹Si", "count": 2, "place_Å": "3.45 -0.65 -2.05", "from_the_nearest_atom_with_the_most_spin_Å": 6.07, "neighbours": "4 Si at 2.35 to 2.37 Å", "spin_on_each_atom": {"HSE06": 0.033, "DD-PBE0": 0.033, "r²SCAN": 0.033, "PBEsol": 0.032, "PBEsol on the mesh": 0.03}, "spin_in_its_sphere_in_HSE06": {"s": 0.002, "p": 0.013, "d": 0.002}, "isotropic_a_MHz": {"HSE06": -15.3, "DD-PBE0": -14.0, "r²SCAN": -18.3, "PBEsol": -13.6, "PBEsol on the mesh": -16.1}, "axial_b_MHz": {"HSE06": -4.52, "DD-PBE0": -4.38, "r²SCAN": -4.42, "PBEsol": -4.08, "PBEsol on the mesh": -3.52}, "principal_values_in_HSE06_MHz": [-24.3, -11.2, -10.3], "axis_of_b_in_HSE06": "-0.60 -0.51 0.62"}, {"nucleus": "²⁹Si", "count": 2, "place_Å": "2.22 0.64 2.06", "from_the_nearest_atom_with_the_most_spin_Å": 4.02, "neighbours": "3 Si at 2.31 to 2.40 Å and 1 Au at 2.41 Å", "spin_on_each_atom": {"HSE06": 0.057, "DD-PBE0": 0.053, "r²SCAN": 0.055, "PBEsol": 0.049, "PBEsol on the mesh": 0.058}, "spin_in_its_sphere_in_HSE06": {"s": 0.002, "p": 0.018, "d": 0.003}, "isotropic_a_MHz": {"HSE06": -10.5, "DD-PBE0": -9.35, "r²SCAN": -13.4, "PBEsol": -9.85, "PBEsol on the mesh": -16.2}, "axial_b_MHz": {"HSE06": -6.65, "DD-PBE0": -6.0, "r²SCAN": -6.37, "PBEsol": -5.23, "PBEsol on the mesh": -5.8}, "principal_values_in_HSE06_MHz": [-23.8, -4.57, -3.15], "axis_of_b_in_HSE06": "0.70 0.65 0.30"}, {"nucleus": "²⁹Si", "count": 1, "place_Å": "-0.65 -4.78 4.78", "from_the_nearest_atom_with_the_most_spin_Å": 3.75, "neighbours": "4 Si at 2.34 to 2.36 Å", "spin_on_each_atom": {"HSE06": 0.027, "DD-PBE0": 0.027, "r²SCAN": 0.028, "PBEsol": 0.026, "PBEsol on the mesh": 0.025}, "spin_in_its_sphere_in_HSE06": {"s": 0.002, "p": 0.012, "d": 0.001}, "isotropic_a_MHz": {"HSE06": -14.4, "DD-PBE0": -13.2, "r²SCAN": -17.4, "PBEsol": -13.1, "PBEsol on the mesh": -14.2}, "axial_b_MHz": {"HSE06": -4.03, "DD-PBE0": -3.97, "r²SCAN": -4.03, "PBEsol": -3.74, "PBEsol on the mesh": -3.34}, "principal_values_in_HSE06_MHz": [-22.4, -10.5, -10.2], "axis_of_b_in_HSE06": "0.54 0.60 -0.60"}, {"nucleus": "²⁹Si", "count": 2, "place_Å": "4.80 3.42 2.03", "from_the_nearest_atom_with_the_most_spin_Å": 7.81, "neighbours": "4 Si at 2.35 to 2.37 Å", "spin_on_each_atom": {"HSE06": 0.017, "DD-PBE0": 0.017, "r²SCAN": 0.017, "PBEsol": 0.017, "PBEsol on the mesh": 0.016}, "spin_in_its_sphere_in_HSE06": {"s": 0.001, "p": 0.007, "d": 0.001}, "isotropic_a_MHz": {"HSE06": -9.47, "DD-PBE0": -9.1, "r²SCAN": -11.6, "PBEsol": -9.92, "PBEsol on the mesh": -12.5}, "axial_b_MHz": {"HSE06": -2.3, "DD-PBE0": -2.26, "r²SCAN": -2.31, "PBEsol": -2.16, "PBEsol on the mesh": -1.76}, "principal_values_in_HSE06_MHz": [-14.1, -7.36, -6.97], "axis_of_b_in_HSE06": "0.67 0.64 0.38"}], "agreement_between_methods": {"about": "Each is against HSE06. The overlap is 1 − Σ|s − s′|/Σ(|s| + |s′|) over all atoms, and is 1 where their spins are the same. The counts and the mean are over the shells above that have a principal value of 5 MHz or more in HSE06, and the mean is of the changes' sizes, in the principal value whose axis lies nearest to that of HSE06's largest.", "DD-PBE0": {"overlap_of_the_atoms'_spins": 0.95, "shells_with_the_same_sign_of_a": "8 of 8", "same_strongest_shell": true, "mean_change_in_the_largest_principal_value_percent": 12}, "r²SCAN": {"overlap_of_the_atoms'_spins": 0.95, "shells_with_the_same_sign_of_a": "8 of 8", "same_strongest_shell": true, "mean_change_in_the_largest_principal_value_percent": 11}, "PBEsol": {"overlap_of_the_atoms'_spins": 0.87, "shells_with_the_same_sign_of_a": "8 of 8", "same_strongest_shell": true, "mean_change_in_the_largest_principal_value_percent": 22}}, "host_crystal": {"space_group": "Fd-3m", "primitive_cell_Å": ["0.0000 2.7221 -2.7221", "-2.7221 -2.7221 0.0000", "0.0000 2.7221 2.7221"], "supercell_matrix": [[-3, -6, -3], [-3, 0, 3], [-3, 0, -3]], "nearest_image_Å": 16.3}, "run_times": ["a rough start in PBEsol or PBEsol+U, an HSE06 relaxation, and the couplings in HSE06 and then in the three other methods, and in PBEsol on a mesh, in VASP (216 atoms): 6,301 s on 32 vCPUs (AMD EPYC).", "a rough start in PBEsol or PBEsol+U and an HSE06 relaxation of the other state, in VASP (216 atoms): 2,820 s on 32 vCPUs (AMD EPYC)."]}